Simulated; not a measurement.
{"property": "migration barrier of a dopant or an impurity", "host": "CaF2", "host_structure": "fluorite-type", "guest": "O", "defect": "interstitial O", "charge": 0, "unpaired_electrons": 0, "choice_of_charge": "A rough first look in r²SCAN tried the charges +2, 0 and −2. This one was taken as the lowest of those over part of the gap. It needn't be the stable one at a given Fermi level.", "definition": "The highest point of the lowest path that was found on which the guest can travel without end in at least one direction, counted from the defect's lowest form (a form is a relaxed local minimum), at a fixed charge and spin. As for diffusion in equilibrium, the path needn't pass through that form, though a guest that starts there has to get out of it first. The guest may take a host atom's site while that atom stays beside it (within 3.3 Å for the lowest form, unless the path has a lower one, and about 4.7 Å on the way, or 0.3 Å more in the larger cell). It leaves out the energy to form the defect, and any trapping at others.", "method": "Plane-wave PAW DFT in our DFT code, on the host's r²SCAN lattice, with the supercell fixed and all atoms free. Forms were relaxed from many starts and joined by climbing-image elastic bands, in r²SCAN at 420 eV, in 81 sites with one mean-value k-point. The search then went on from its low forms and hops in 324 sites with the Γ point. In all it took 75 relaxations and 49 bands in r²SCAN. r²SCAN's barrier is from single points on the deciding structures, at 520 eV with one mean-value k-point. HSE06's adds to each of those the change from r²SCAN to HSE06 in the 81-site cell, where both relaxed the forms and the bands. HSE06 had no search of its own. The barrier has no spin polarisation. Single points at 420 eV, with the searches' k-points, then tested the lowest form and the highest saddle against r²SCAN's triplet and, if that lay under 2.5 eV above, against a start with opposite spins. Warnings about magnetism can come from those. There is no zero-point, thermal, spin–orbit or added dispersion term.", "known_errors": "Against measured barriers of interstitials, r²SCAN missed 13 in covalent semiconductors, mostly silicon, by 0.11 eV on average (at worst 0.75 too low); 5 of H, Li and He in TiO₂, SnO₂ and In₂O₃ by 0.42 eV on average (at worst 1.15 too low); and 10 loosely measured ones, most in nitrides, by 0.43 eV on average (at worst 1.15 too low). HSE06 did about as well. None was of a halogen or in HfO₂, ZrO₂ or Al₂O₃, and a measured barrier can include trapping or be along a harder direction. The search can miss a lower form or path. A second one, with other random starts and twice the effort, moved 3 of 97 barriers by over 0.1 eV. VASP, on the same structures, came within 0.02 eV of 18 r²SCAN barriers of closed-shell defects in hosts with a gap, on average, and 0.11 at worst.", "migration_barrier_eV": {"r2SCAN": 0.35, "HSE06": 0.49}, "r2SCAN_barrier_is_for_travel": "in all three dimensions", "directions": {"about": "These are r²SCAN's as relaxed, and those by extent count from form A. Directions and planes are in the conventional cell, and stand for their equivalents, which together may span more dimensions than one path does. All but the lowest had a lighter search, and so are upper bounds.", "r2SCAN_barriers_by_extent_of_travel_eV": {"in all three dimensions": 0.35}}, "path": {"about": "Structures and energies here are r²SCAN's as relaxed, before the final single points, and energies count from form A. A letter stands for all of a form's copies by symmetry, and a hop may be taken either way. Up to five of the lowest forms are listed, with those on the path. Other atoms than those named may lie well off their sites.", "forms": {"A": {"r2SCAN_energy_eV": 0.0, "is": "O on a site of F, with a displaced F atom 1.5 Å from it. Nearest to the guest are 1 F at 1.47 Å."}, "B": {"r2SCAN_energy_eV": 0.28, "is": "O 0.9 Å from a site of F. Nearest to the guest are 1 F at 1.51 Å and 1 F at 2.08 Å."}, "C": {"r2SCAN_energy_eV": 0.54, "is": "O between the sites. Nearest to the guest are 1 F at 1.50 Å."}, "D": {"r2SCAN_energy_eV": 1.02, "is": "O between the sites. Nearest to the guest are 2 F at 1.87 to 1.88 Å."}}, "hops": [{"hop": 1, "between": ["B", "A"], "largest_moves": "F by 1.5 Å and O by 1.1 Å", "r2SCAN_energies_along_it_eV": [0.28, 0.34, 0.26, 0.09, 0.0]}, {"hop": 2, "between": ["B", "B"], "largest_moves": "O by 0.9 Å", "r2SCAN_energies_along_it_eV": [0.28, 0.3, 0.35, 0.29, 0.28], "is_the_highest": true}], "a_sequence_of_hops_that_repeats": [1, 2, 1], "at_the_highest_saddle": "Nearest to the guest are 2 F at 1.75 Å."}, "r2SCAN_as_relaxed_by_sites_in_the_supercell_eV": {"81": 0.39, "324": 0.35, "81, for the larger cell's form and saddle": 0.39}, "structures": {"about": "The cells are the host's r²SCAN ones. The atoms are those within 4.5 Å of the guest, in Å from it, as r²SCAN relaxed them. The saddle needn't lie beside the lowest form.", "space_group": "Fm-3m (225)", "conventional_cell_ang": [[5.439, 0.0, 0.0], [0.0, 5.439, 0.0], [0.0, 0.0, 5.439]], "supercell_ang": [[0.0, 0.0, 16.316], [16.316, 0.0, 0.0], [0.0, 16.316, 0.0]], "lowest_form": ["O 0.00 0.00 0.00", "F -0.85 -0.85 -0.85", "Ca 1.55 -1.28 -1.28", "Ca -1.28 -1.28 1.55", "Ca -1.28 1.55 -1.28", "Ca 1.55 1.55 1.55", "F 0.21 -2.73 0.21", "F 0.21 0.21 -2.73", "F -2.73 0.21 0.21", "F 0.15 0.15 2.78", "F 2.78 0.15 0.15", "F 0.15 2.79 0.15", "F -2.61 -2.60 0.18", "F 0.18 -2.60 -2.61", "F -2.61 0.18 -2.61", "F 0.12 -2.58 2.89", "F 2.89 -2.58 0.12", "F 2.89 0.13 -2.58", "F -2.58 0.13 2.89", "F 0.12 2.89 -2.58", "F -2.58 2.89 0.12", "F 2.87 0.15 2.87", "F 0.15 2.87 2.87", "F 2.87 2.87 0.15", "Ca -1.20 -3.94 -1.20", "Ca -3.94 -1.19 -1.20", "Ca -1.20 -1.19 -3.94", "F -2.55 -2.55 -2.55"], "highest_saddle": ["O 0.00 0.00 0.00", "F -1.73 -0.16 -0.16", "F 1.73 0.16 0.16", "Ca -0.04 -1.55 -1.55", "Ca 0.04 1.55 1.55", "F 1.38 -0.05 -2.69", "F 1.38 -2.69 -0.05", "F -1.38 2.69 0.05", "F -1.38 0.05 2.69", "F -1.37 -0.04 -2.79", "F 1.37 2.79 0.04", "F -1.37 -2.79 -0.04", "F 1.37 0.04 2.79", "Ca -2.77 -1.40 1.39", "Ca 2.77 1.40 -1.39", "Ca 2.77 -1.39 1.40", "Ca -2.77 1.39 -1.40", "F 1.37 2.71 -2.71", "F 1.37 -2.71 2.71", "F -1.37 2.71 -2.71", "F -1.37 -2.71 2.71", "F 4.18 -0.01 -0.01", "F -4.18 0.01 0.01", "F 1.38 -2.80 -2.80", "F -1.38 2.80 2.80", "F -1.42 -2.81 -2.81", "F 1.42 2.81 2.81", "Ca 0.00 -4.06 1.34", "Ca 0.00 -1.34 4.06", "Ca 0.00 4.06 -1.34", "Ca 0.00 1.34 -4.06"]}, "warnings_in_any_run_including_those_set_aside": {"cutoff_below_recommended": "The cutoff of 420 eV is below the recommended 500 eV.", "neb_end_point": "The last end point is at least 0.393 eV higher than another geometry on the same side of the energy maximum, so the barrier from this end point is underestimated.", "lost_moment": "An atom or the cell lost its initial magnetic moment."}, "run_times": ["a first look at one charge, with several r²SCAN relaxations side by side, in our DFT code (82 atoms): 174 s on 16 vCPUs (AMD EPYC).", "a stretch of the search, which is many r²SCAN relaxations and elastic bands, in our DFT code, 2 runs (82 to 325 atoms): 2,230 to 4,475 s each on 16 vCPUs (AMD EPYC).", "r²SCAN single point, in our DFT code, 2 runs (82 atoms): 17 to 57 s each on 16 vCPUs (AMD EPYC).", "r²SCAN single point, at the higher cutoff and on the finer mesh, in our DFT code, 3 runs (325 atoms): 194 to 217 s each on 16 vCPUs (AMD EPYC).", "relaxations in r²SCAN and then in HSE06, in our DFT code (82 atoms): 85 s on 16 vCPUs (AMD EPYC).", "elastic bands in r²SCAN and then in HSE06, with their ends' relaxations, in our DFT code, 2 runs (82 atoms): 266 to 348 s each on 16 vCPUs (AMD EPYC).", "HSE06 single point, in our DFT code (82 atoms): 55 s on 16 vCPUs (AMD EPYC).", "r²SCAN single points that test a closed shell against spin-polarised states, in our DFT code (325 atoms): 1,166 s on 16 vCPUs (AMD EPYC).", "r²SCAN and HSE06 single points that test a closed shell against spin-polarised states, in our DFT code, 2 runs (82 atoms): 261 to 297 s each on 16 vCPUs (AMD EPYC)."]}